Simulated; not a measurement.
{"series": "Hf0.5Zr0.5O2 with 2 X on cation sites, 2 Sc on cation sites and 2 anion vacancies, in a cell of 32 formula units, stress-free", "what_changes": "the element X", "about": "These values are gathered from the members' own records, and the series may have further members that aren't given here. A pair of members is compared in the methods that have both. The methods disagree on it if two put it in opposite orders, each by more than any stated margin, and it's otherwise too close to tell if one is within that margin. Signs are counted likewise. A percentage is null where the mean size is within the margin. Agreement between methods doesn't show that they're right.", "quantities": [{"quantity": "the monoclinic (P2₁/c) phase's energy over the polar phase's, in meV per formula unit"}, {"quantity": "the tetragonal (P4₂/nmc) phase's energy over the polar phase's, in meV per formula unit"}, {"quantity": "the polar phase's gap, in eV", "methods_and_checks": ["DFT, from structures that the learned potential PET-MAD proposed. Each semilocal functional has its own relaxations, and any other method is a single point on those of r²SCAN+rVV10. The gap counts a defect's level. The nearest checks against measurements follow. The HSE06 gap, against a film of Hf0.5Zr0.5O2: 6% too high on 1 value (mark 10%). This met our marks."], "agreement": {"margin": 0.03, "all methods": {"on_each_pair's_order": {"agree": 6, "disagree": 0, "too_close_to_tell": 4}}, "r²SCAN against r²SCAN+rVV10": {"on_each_pair's_order": {"agree": 6, "disagree": 0, "too_close_to_tell": 4}, "mean_difference": 0.028, "mean_absolute_difference_as_percent_of_the_mean_size": 1.0}, "PBEsol against r²SCAN+rVV10": {"on_each_pair's_order": {"agree": 9, "disagree": 0, "too_close_to_tell": 1}, "mean_difference": -0.47, "mean_absolute_difference_as_percent_of_the_mean_size": 11.2}, "HSE06 against r²SCAN+rVV10": {"on_each_pair's_order": {"agree": 9, "disagree": 0, "too_close_to_tell": 1}, "mean_difference": 1.14, "mean_absolute_difference_as_percent_of_the_mean_size": 27.1}, "LDA against r²SCAN+rVV10": {"on_each_pair's_order": {"agree": 6, "disagree": 0}, "mean_difference": -0.48, "mean_absolute_difference_as_percent_of_the_mean_size": 11.5}}}, {"quantity": "the barrier to uniform reversal by the tetragonal structure, in meV per formula unit"}, {"quantity": "the barrier to uniform reversal across the cation planes, in meV per formula unit"}, {"quantity": "the barrier on the lowest free path found, in meV per formula unit"}, {"quantity": "the polarisation that reverses by the tetragonal structure, in μC/cm²", "methods_and_checks": ["DFT, from structures that the learned potential PET-MAD proposed. Each semilocal functional has its own relaxations, and any other method is a single point on those of r²SCAN+rVV10. The nearest checks against measurements follow, for r²SCAN+rVV10. The polarisation by the tetragonal route, against spontaneous ones inferred from Y-doped HfO2 films: 12% off on 3 values (mark 20%). This met our marks. That polarisation, against √3 times the remanent one of (111) HfO2 films with Ce, Y or Zr: 2.1 times as large on 5 values (mark 20%); the changes are 46% off; 2 of 2 go the right way. This missed our marks. A remanent value counts only the part of a film that is polar and switches."]}, {"quantity": "the polarisation that reverses across the cation planes, in μC/cm²", "methods_and_checks": ["DFT, from structures that the learned potential PET-MAD proposed. Each semilocal functional has its own relaxations, and any other method is a single point on those of r²SCAN+rVV10. The nearest checks against measurements follow, for r²SCAN+rVV10. The polarisation by the tetragonal route, against spontaneous ones inferred from Y-doped HfO2 films: 12% off on 3 values (mark 20%). This met our marks. That polarisation, against √3 times the remanent one of (111) HfO2 films with Ce, Y or Zr: 2.1 times as large on 5 values (mark 20%); the changes are 46% off; 2 of 2 go the right way. This missed our marks. A remanent value counts only the part of a film that is polar and switches."]}]}